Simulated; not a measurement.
{"step": "AlH3(N(CH3)3)* → AlH3* + N(CH3)3*", "covered_by": "Ta*, 25 in the cell, or 17.9 a nm²", "face": "Al₃Ta(110)", "about": "Part of a network of reactions for the thermal atomic layer deposition of Al3Ta on itself. The slab was cut from the crystal at rev-vdW-DF2's lattice (a = 3.846, c = 8.550 Å), and is 8.1 Å thick, with its lowest 57% of atoms held and Al outermost. In rev-vdW-DF2 it had the lowest surface energy of 23 endings of 9 low-index faces that aren't polar, each in its smallest cell, at chemical potentials midway between those of the film's equilibria with its two neighbouring solids. In rev-vdW-DF2's tests of this slab with Cl, CO and an adatom, a finer k-mesh than the energies' moved an energy of adsorption by up to 0.01 eV (0.7%), a wider cell (where the site was the same) by 0.01 eV (0.6%), and more held layers by 0.04 eV (2.3%), where the percentages are of those energies' mean size.", "method": "Plane-wave PAW DFT in our DFT code. rev-vdW-DF2 made the structures and vibrations, from starts that learned potentials proposed, and r²SCAN+rVV10, optB88-vdW and RPBE are single points on those structures. optB88-vdW is close kin to rev-vdW-DF2, so their agreement shows little. RPBE has no dispersion, so it binds large fragments too weakly, to the slab and to each other. A star marks what is adsorbed. Energies are electronic, with no zero-point energy unless they say so. PET-MAD ran with D3 dispersion. The slab is Al66Ta18, with its lowest 48 atoms held, in a cell of 1.40 nm² by 30 Å, with a dipole correction. Its k-mesh is 2×2 shifted for structures and 3×3 for energies, which are extrapolated from a Gaussian smearing of 0.2 eV. Each energy had a search for lower electronic states. rev-vdW-DF2's also tested for a magnet, and the other methods have spin only where it found one. In a bond or a structure the slab's atoms are marked (s) and the layer's (l), and z is from the slab's highest atom under the layer alone. Atoms count as bonded within 1.22 times the sum of their covalent radii plus 0.1 Å, and hollows of different stacking aren't told apart. Wavenumbers are with the slab held still, so by the reduced mass the stretch of a bond to one of its atoms is too low, by up to about half where that atom is much the lighter. The layer is held still too, so the stretch of a heavy atom's bond to one of its light atoms can be several times too low. The layer serves as the surface. Its atoms stay near their places in the lowest arrangement found in which all touch the slab, and none of the slab's moves by over about 1.8 Å. Each energy is taken against that layer alone. Whatever the equation names is added to the whole layer. Whether such a layer would form, or last at a process's temperature, isn't tested here. Each reactant and product is at its lowest found, in a cell of its own with the whole layer.", "the_layer_alone_in_rev-vdW-DF2": {"copies_by_their_bonds": {"Ta to 1 Al": 11, "Ta to 4 Al and 1 Ta": 6, "Ta to 5 Al": 6, "Ta to 2 Al": 2}, "contacts_of_bonding_length_between_copies": {"Ta–Ta": 77}, "it_rebuilds_the_face": "It moves atoms of the slab by up to about 1.1 Å."}, "search": "The learned potential PET-MAD began 18 scans and 40 guesses with the bonds half made, and refined the lowest. Another search began from a low pose of AlH3(N(CH3)3)* that DFT had relaxed, and DFT also tried pulling that apart. DFT tried only the lowest few paths, and a lower one may exist. Moves between sites are taken to be faster than the step.", "known_errors": ["Against 15 barriers of small molecules on Ru, Rh, Ir and NiAl, derived from measurements (three are those of functionals that match molecular beams, one of them RPBE), the mean absolute error was 0.41 eV (46% of the mean size) in rev-vdW-DF2, 0.50 (55%) in r²SCAN+rVV10, 0.35 (39%) in optB88-vdW and 0.16 (18%) in RPBE. On average rev-vdW-DF2 put the 7 from the gas 0.56 eV (77%) too low, the 5 splittings on the surface 0.29 eV (31%) too low and the 3 recombinations 0.28 eV (22%) too high. In rev-vdW-DF2, 29 differences between them of over 0.2 eV (0.87 on average) were 58% off, and 86% had the right sign. So rev-vdW-DF2 missed our pass mark (0.2 eV and 25%, with differences under 50% off and 85% right in sign). RPBE met it. Trends between faces are barely tested. No measured case had a halogen, a precursor or a large ligand, or was on Mo or a silicide.", "In all 26 whole reactions that were checked against tabulated enthalpies (of metal halides, carbonyls and RuO₄), all four methods put the way from the gaseous precursor to the film too far uphill, by a mean 1.6 to 1.9 eV a molecule (47% to 57% of the mean size). Their spread doesn't show this error, and how it's shared among the steps is unknown.", "That check is of clean faces. Among spectators only two values were checked, water's binding among O on Ru and CO's barrier to burning among O on Rh (with 0.44 of a layer, against the measured 0.5), and the mean absolute error was 0.18 eV (20% of the mean size) in rev-vdW-DF2, 0.33 (37%) in r²SCAN+rVV10, 0.18 (21%) in optB88-vdW and 0.27 (30%) in RPBE. These are too few for a pass.", "A lower arrangement may exist. A fragment that is no step's reactant has seldom had such a start.", "Of 161 random states and tops on covered faces, a search twice as long from another seed found one lower by over 0.1 eV for 29 (18%), by 1.12 eV at most, and only a higher one for 25. It found one for 1 of the 2 that had none.", "In 14 random cases with no spin in the narrower cells, VASP's r²SCAN+rVV10 gave the saddles' heights over their two ends within 0.008 eV of this program's on average (1.0% of their mean size), and 0.04 eV at worst."], "outcome": "The top is a saddle that was converged on DFT's forces, with a negative curvature along its mode. DFT relaxations from its two sides gave the structures before and after it. Those could stop at 0.05 eV/Å, so either may be a shelf and no true minimum.", "top_above_the_reactants_eV": {"covered": {"rev-vdW-DF2": 0.9, "r²SCAN+rVV10": 0.89, "optB88-vdW": 0.91, "RPBE": 0.91, "range": "0.02 eV, 2% of their mean size (0.02 eV without RPBE)"}, "clean": {"rev-vdW-DF2": 0.57, "r²SCAN+rVV10": 0.7, "optB88-vdW": 0.55, "RPBE": 0.46}}, "top_above_the_free_molecule_eV": {"covered": {"rev-vdW-DF2": -3.26, "r²SCAN+rVV10": -3.8, "optB88-vdW": -3.12, "RPBE": -2.26, "range": "1.54 eV, 50% of their mean size (0.68 eV without RPBE)", "signs": "agree"}, "clean": {"rev-vdW-DF2": -1.03, "r²SCAN+rVV10": -1.13, "optB88-vdW": -0.98, "RPBE": -0.3}}, "rise_of_the_top_from_the_clean_face_eV": {"rev-vdW-DF2": -2.24, "r²SCAN+rVV10": -2.67, "optB88-vdW": -2.14, "RPBE": -1.97, "range": "0.70 eV, 31% of their mean size (0.53 eV without RPBE)", "signs": "agree"}, "rates": {"about": "By transition-state theory, at kT/h over the highest in free energy of the top and the two sides, with no tunnelling, diffusion or count of equivalent paths. Where two fragments meet, a constant is per site, and is to be multiplied by both coverages. The adsorbate's atoms vibrate harmonically on a rigid slab, with imaginary modes and those under 50 cm⁻¹ raised to that, which understates the entropy of what is loosely bound. They leave out the layer's own vibrations and the entropy of its arrangements. The products apart have no energy here, so no rise to them is counted.", "°C": [200, 300, 400], "forward": {"rev-vdW-DF2_zero_point_change_to_the_top_eV": -0.1, "rev-vdW-DF2_prefactor_over_the_top_at_300_°C_per_s": "7.5e+12", "log10_rate_constant_per_s": {"rev-vdW-DF2": [4.3, 5.9, 7.0], "r²SCAN+rVV10": [4.4, 5.9, 7.0], "optB88-vdW": [4.3, 5.8, 6.9], "RPBE": [4.2, 5.8, 6.9], "range": [0.2, 0.1, 0.1], "range_without_RPBE": [0.1, 0.1, 0.1]}}, "from_the_gas": {"about": "Of an ideal gas that is trapped at every collision, and then either leaves or takes this step, on 15 sites a nm².", "collisions_per_site_and_s_at_10_Pa": [8600.0, 7800.0, 7200.0], "log10_chance_per_collision": {"rev-vdW-DF2": [0.0, 0.0, 0.0], "r²SCAN+rVV10": [0.0, 0.0, 0.0], "optB88-vdW": [0.0, 0.0, 0.0], "RPBE": [0.0, 0.0, 0.0], "range": [0.0, 0.0, 0.0], "range_without_RPBE": [0.0, 0.0, 0.0]}}}, "in_rev-vdW-DF2": {"apart": {"AlH3(N(CH3)3)*": "Al to 5 Ta; H to 1 Ta (×2); H to 2 Ta", "AlH3*": "Al to 4 Ta; H to 1 Ta (×3)"}, "along_the_path": {"before": {"eV_against_the_top_on_the_structures_mesh": -0.89, "parting_Al1–N6_Å": 2.09, "bonded": "Al to 5 Ta; H to 1 Ta (×2); H to 2 Ta"}, "top": {"eV_against_the_top_on_the_structures_mesh": 0.0, "parting_Al1–N6_Å": 3.04, "bonded": "Al to 5 Ta; H to 1 Ta (×2); H to 2 Ta"}, "after": {"eV_against_the_top_on_the_structures_mesh": -0.58, "parting_Al1–N6_Å": 3.66, "bonded": "Al to 5 Ta; C to 1 Ta; H to 1 Ta (×3); N to 1 Ta; H to 2 Ta"}}, "at_the_top": {"bonds_to_the_slab_Å": {"Al1–Ta(l)": [2.68, 2.73, 2.73, 2.83, 3.12], "H15–Ta(l)": [1.95], "H16–Ta(l)": [2.0], "H17–Ta(l)": [2.0, 2.02]}, "own_bonds_Å": {"C2–N6": 1.46, "N6–C7": 1.47, "N6–C11": 1.47, "Al1–H15": 1.77, "Al1–H16": 1.75}, "bader_charge_e": -0.77, "bader_charges_e": {"Al1": 1.32, "C2": 0.27, "N6": -0.97, "C7": 0.32, "C11": 0.31}, "work_function_eV": {"the_layer_alone": 4.11, "with_it": 3.52}, "wavenumbers_cm-1": "56i 57 69 81 124 145 184 243 251 262 281 288 304 404 414 433 459 601 806 1004 1014 1016 1032 1049 1050 1080 1087 1160 1160 1239 1241 1249 1306 1335 1390 1403 1417 1421 1435 1439 1450 1457 2735 2854 2855 2862 2887 2963 2978 3012 3023", "structure_Å": "Al1 0.00 0.00 3.20; C2 -3.26 1.62 4.74; H3 -3.67 0.84 4.07; H4 -3.98 1.77 5.58; H5 -3.18 2.61 4.21; N6 -1.93 1.23 5.21; C7 -1.29 2.32 5.95; H8 -1.22 3.22 5.31; H9 -0.28 2.03 6.24; H10 -1.87 2.58 6.87; C11 -2.04 0.03 6.04; H12 -2.48 -0.78 5.45; H13 -2.66 0.22 6.94; H14 -1.04 -0.28 6.37; H15 -1.08 -1.31 3.70; H16 1.44 -0.81 3.79; H17 0.40 2.08 3.48; Ta(l) -1.19 -2.00 1.88; Ta(l) 1.74 -1.77 2.06; Ta(l) 0.38 0.18 0.40; Ta(l) -0.97 2.27 2.03; Ta(l) 1.71 2.29 1.95"}}, "notes": ["Past the top further bonds part, to give AlH2* + N(CH3)3* + H*, so the path doesn't end at the equation's products."], "doubts": ["Some of these results are doubtful; see the notes after them."], "notes_on_the_results": {"doubts": ["AlH3(N(CH3)3)* is 0.45 eV higher in rev-vdW-DF2 in the lowest pose found with no bond past the usual limit.", "In rev-vdW-DF2 2 of 4 starts of AlH3(N(CH3)3)* didn't stay as they were. The lowest of those became AlH2(N(CH3)3)* + H*, 0.37 eV below the given state, which may be short-lived.", "On PET-MAD 63 of 112 starts of AlH3(N(CH3)3)* broke up, so it may split as it lands. Its state is only the lowest that stayed whole.", "In rev-vdW-DF2 1 of 4 starts of AlH3* didn't stay as they were. The lowest of those became AlH2* + H*, 0.80 eV below the given state, which may be short-lived."]}, "run_times": ["a search for a fragment's layers with the learned potential PET-MAD (114 atoms): 4,065 s on 16 vCPUs (AMD EPYC).", "anneals by molecular dynamics, and relaxations with a learned potential, and not DFT (109 atoms): 120 s on one shared H100.", "relaxations with a learned potential, and not DFT (109 atoms): 1 s on one shared H100.", "rev-vdW-DF2 relaxation of a slab in our DFT code, 2 runs (109 atoms): 211 to 478 s each on 16 vCPUs (AMD EPYC, Intel Xeon).", "rev-vdW-DF2 single point on a slab in our DFT code, with a search for lower electronic states, 3 runs (109 atoms): 85 to 1,186 s each on 16 vCPUs (AMD EPYC, Intel Xeon).", "a search for a fragment's poses with the learned potential PET-MAD (126 atoms): 2,257 s on 16 vCPUs (AMD EPYC).", "a search for a step's saddles with the learned potential PET-MAD, 2 runs (126 atoms): 1,560 to 3,010 s each on 16 vCPUs (Intel Xeon).", "rev-vdW-DF2 search for a saddle and its ends in our DFT code, with the learned potential PET-MAD choosing the steps, 4 runs (126 atoms): 1,959 to 7,856 s each on 16 vCPUs (AMD EPYC, Intel Xeon).", "r²SCAN+rVV10 single point on a slab in our DFT code, with a search for lower electronic states, 2 runs (109 to 126 atoms): 296 to 516 s each on 16 vCPUs (AMD EPYC, Intel Xeon).", "optB88-vdW single point on a slab in our DFT code, with a search for lower electronic states, 2 runs (109 to 126 atoms): 247 to 395 s each on 16 vCPUs (Intel Xeon).", "RPBE single point on a slab in our DFT code, with a search for lower electronic states, 2 runs (109 to 126 atoms): 114 to 318 s each on 16 vCPUs (AMD EPYC, Intel Xeon).", "rev-vdW-DF2 relaxation of a held top in our DFT code, with the learned potential PET-MAD choosing the steps (126 atoms): 126 s on 16 vCPUs (AMD EPYC).", "a run of our DFT code that needed more memory (126 atoms): 310 s on 16 vCPUs (AMD EPYC).", "rev-vdW-DF2 single point on a slab in our DFT code, with a search for lower electronic states (126 atoms): 509 s on 32 vCPUs (Intel Xeon).", "rev-vdW-DF2 force constants of an adsorbate by finite differences in our DFT code, 3 runs (126 atoms): 1,248 to 4,377 s each on 16 vCPUs (Intel Xeon)."]}